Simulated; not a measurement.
{"formula": "MnIr3", "space_group": "I4/mmm", "property": "plasma frequency and Fermi velocity", "method": {"name": "r²SCAN", "program": "The DFT code and BoltzTraP2 26.3.1", "known_error": "In our tests on 28 metals, its plasma frequencies missed the measured ones by 13% in the median and were mostly too high, most of all in the magnets Fe and FeSn, at 1.7 and 2.6 times the measured."}, "notes": ["BoltzTraP2 interpolated the bands from 1066 irreducible k-points. The sums over the Fermi surface are at 300 K, without spin–orbit coupling. The plasma frequency is Drude's, unscreened. All electrons are taken to have one mean free path λ, which isn't calculated. Correlations that make electrons heavier are left out.", "These are the figures of the magnetic order that is given, and can change much with that order.", "The remaining notes are on the crystal's structure and ground state.", "r²SCAN can give a metal moments that are too large, or that the real one lacks, and can choose the wrong order."], "values": {"plasma_frequency_eV": 4.49, "rms_fermi_velocity_1e5_m_per_s": 3.47, "resistivity_times_mean_free_path_1e-16_ohm_m2": 9.56, "lowest_plasma_frequency_eV": 2.85, "highest_plasma_frequency_eV": 5.11, "resistivity_times_mean_free_path_along_best_axis_1e-16_ohm_m2": 7.66, "resistivity_times_mean_free_path_along_worst_axis_1e-16_ohm_m2": 18.9}, "structure": {"cell": {"a": 3.809, "c": 15.359}, "sites": [["Mn", "4e", 0, 0, 0.1237], ["Ir", "4c", 0, 0.5, 0], ["Ir", "4d", 0, 0.5, 0.25], ["Ir", "4e", 0, 0, 0.3744]], "relaxed_in": "r²SCAN", "starting_structure": "a calculated one from the Alexandria database"}, "ground_state": {"method": "r²SCAN", "program": "dft", "energy_above_hull_meV_per_atom": 12, "magnetic_order": "antiferromagnetic"}, "notes_on_the_results": {"notes": ["The plasma frequency is 5.11 eV in the ab plane and 2.85 along c, with a root mean square of 4.49. On their own k-mesh, these sums have 0.89 states per eV and atom at the Fermi level.", "The resistivity times λ is 7.66 × 10⁻¹⁶ Ω m² in the ab plane and 18.9 along c, with a harmonic mean of 9.56."]}, "run_times": {"this_property": ["r²SCAN single point with band energies, 8 runs (8 atoms, 800 k-points, spin-polarised): from 19 s (bands at 72 k-points) to 46 s (bands at 533 k-points) on 16 vCPUs (AMD EPYC), summing to 4.2 min.", "BoltzTraP2, band interpolation and Boltzmann transport, 4 runs (8 atoms, 20 bands): from 6 s (72 irreducible k-points) to 17 s (1,066 irreducible k-points) on 4 vCPUs (Intel Xeon), summing to 39 s.", "Together these used 71 vCPU-minutes."]}}